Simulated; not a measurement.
{"material": "amorphous SiO₂/largely crystalline HfO₂ with an oxide layer of 75% Li and 25% Th", "family": "dipole layers between amorphous silica and largely crystalline hafnia", "design": {"dopant": "Th", "codopant": "Li", "share": 75}, "added_cations_1e14_per_cm2": {"Li": 5.44, "Th": 1.81}, "method": "Learned potentials made this structure. NEP89 quenched the two films, and PET-MAD relaxed them, and then, with every mass set to 25 u, melted the middle of the stack at 5000 K, held it at 3200 K for 4.5 ps, cooled it to 1400 K in 9 ps and then to 100 K, and relaxed it. r²SCAN at 500 eV (PAW, Γ point, dipole correction) then relaxed it for up to 12 steps, towards 0.12 eV/Å. Atoms tagged 0 stayed where the potentials put them, and those tagged 2 moved as one body. The undoped stacks' and crystalline oxides' values were calculated beforehand in the DFT code, with the same PAW files. A threshold shift is the vacuum step of a blank, which is the same stack with a layer of HfO₂, less this stack's.", "check_against_measurements": "This method missed its check: for six elements, differences between mean shifts were 0.32 V off, where 0.25 was allowed and predicting no change gives 0.44. That supports a large change's direction, and not its size. The other quantities are unchecked. No measured shift was compared for Li. No measured shift was compared for Th.", "limits": "There is no silicon channel, gate metal or fixed charge, and the layer was put at the interface by hand. The potentials have no explicit long-range electrostatics. PET-MAD's energies favour large dipoles more than r²SCAN's do, so it probably exaggerates differences between layers. The slab's free faces can set its gap. The melt's height is fixed by an assumed volume for each oxide, which the added thickness mostly repeats.", "note": "This is one small glass. Its step scatters from glass to glass by 0.6 to 1.2 V, depending on the layer, so only the mean of many is a prediction. A state's shares are as the DFT code divides it among the atoms, and another division would give other shares.", "zero_of_the_shifts": "The blank only adds HfO₂ to HfO₂, which should shift nothing, yet its vacuum step lies 0.26 ± 0.05 V from that of the stack with no layer, for an unknown cause. So the zero of these shifts is unsure by about that much, and those from the blank were mostly more negative than the measured ones.", "threshold_shift_of_all_cells_V": {"mean": -0.895, "standard_error": 0.072, "cells": 128, "mean_from_the_stack_with_no_layer": -0.631}, "r2SCAN": {"vacuum_step_hafnia_less_silica_eV": -0.83, "slab_gap_eV": 4.185, "highest_filled_state_shares": {"O": 0.93, "Si": 0.05, "Hf": 0.0, "Th": 0.0, "Li": 0.01}, "lowest_empty_state_shares": {"O": 0.4, "Si": 0.0, "Hf": 0.6, "Th": 0.0, "Li": 0.0}, "threshold_shift_V": -0.865, "largest_force_left_eV_per_angstrom": 0.084, "dopants": {"Li": {"effective_coordination_number": 2.94, "oxygen_bond_angstrom": 1.95, "share_of_its_oxygens_on_Si": 0.88, "share_of_its_oxygens_on_Hf": 0.38}, "Th": {"effective_coordination_number": 5.38, "oxygen_bond_angstrom": 2.328, "share_of_its_oxygens_on_Si": 0.64, "share_of_its_oxygens_on_Hf": 0.55}}, "Si_O_Si_bridges": 40, "oxygens_on_one_Si": 16, "O_O_bonds": 0}, "structure_from_the_learned_potentials": {"cell_angstrom": [10.5, 10.5, 28.0], "elements": "O O O O O Si Si O O O O O O O Si O O Si O O O Si Si Si Si O O Si O O O Si O Si O O O O O O O Si O O O Si O Si O O Si Si O O Si O Si O O Si Si O O O Si O Si O O Si O Si O O O O Hf Hf O Hf Hf O O O O O O O O Hf O O Hf Hf O Hf O Hf Hf O O O Hf O Hf Hf O Hf O Hf O O O O Hf O Hf Hf O Hf O Hf O Hf O O O O O O O O O O O O O O O Hf Hf Hf O O Th Li Li O O O O O Th Li Li Li O O Li", "tags": "000100001100000111100001011101001111100100100110101111101101001110011110211212212211111222212122211111211222112122121222111211122212112221212112111111111111111", "positions_angstrom": [[8.595, 2.858, 5.296], [7.49, 2.323, 7.607], [4.572, 2.184, 7.891], [5.572, 7.141, 12.474], [8.938, 7.068, 8.548], [7.246, 3.088, 6.198], [4.482, 1.883, 6.302], [7.182, 4.684, 6.48], [7.796, 2.638, 15.736], [5.651, 0.785, 10.016], [0.291, 10.341, 7.961], [3.583, 8.041, 5.845], [9.866, 8.601, 6.255], [5.073, 6.066, 6.409], [10.054, 2.414, 5.899], [1.218, 4.438, 14.021], [0.431, 7.622, 12.094], [4.449, 1.713, 9.438], [3.083, 0.787, 9.695], [5.875, 2.416, 5.618], [7.478, 7.368, 6.446], [3.532, 6.531, 6.449], [8.811, 2.454, 8.529], [6.823, 8.052, 12.061], [6.568, 6.095, 6.983], [9.028, 3.72, 9.478], [4.369, 9.091, 10.456], [3.51, 3.987, 11.326], [2.935, 6.519, 7.969], [1.835, 8.9, 10.226], [10.207, 0.818, 5.561], [3.209, 9.513, 6.432], [3.225, 5.217, 10.228], [0.601, 8.944, 11.306], [0.988, 10.285, 12.237], [0.345, 1.983, 13.34], [8.961, 1.14, 9.444], [2.65, 5.409, 5.635], [6.499, 6.269, 8.604], [4.35, 2.996, 10.378], [4.184, 0.282, 6.057], [2.167, 3.931, 6.176], [0.768, 5.366, 9.53], [8.343, 9.506, 8.074], [10.048, 2.59, 7.509], [7.79, 6.667, 9.602], [6.931, 1.518, 13.559], [9.527, 10.202, 8.971], [8.713, 5.817, 10.652], [0.786, 3.398, 5.473], [3.079, 9.638, 9.587], [0.315, 0.339, 13.648], [9.842, 9.413, 10.336], [4.219, 0.532, 12.316], [9.946, 4.777, 10.312], [2.064, 4.099, 7.81], [5.172, 10.326, 11.286], [1.159, 10.438, 14.942], [1.741, 9.798, 5.837], [0.877, 3.444, 12.818], [8.673, 8.107, 7.279], [3.147, 9.31, 8.035], [8.065, 7.814, 13.042], [6.951, 6.962, 15.529], [3.74, 8.357, 15.646], [3.262, 2.797, 5.771], [2.335, 5.307, 8.881], [7.149, 7.815, 10.493], [6.473, 9.664, 12.022], [6.952, 2.891, 14.349], [2.292, 8.454, 16.428], [0.245, 10.005, 6.371], [3.868, 2.961, 22.637], [5.039, 2.911, 18.953], [5.433, 4.842, 17.138], [1.426, 2.96, 22.697], [8.963, 1.392, 18.555], [2.575, 4.71, 22.272], [9.075, 8.209, 20.683], [0.972, 10.122, 16.925], [10.487, 6.459, 21.173], [9.116, 9.965, 22.633], [8.05, 6.202, 18.109], [2.549, 6.4, 18.292], [10.477, 4.561, 16.934], [4.861, 9.948, 18.953], [3.617, 6.951, 14.852], [9.115, 2.964, 22.635], [6.674, 2.962, 22.69], [2.574, 1.21, 22.271], [6.355, 1.212, 20.872], [7.164, 8.544, 18.034], [7.821, 4.711, 22.264], [3.719, 4.712, 18.448], [1.426, 9.958, 22.696], [10.489, 2.961, 21.167], [9.078, 1.218, 20.679], [1.235, 2.925, 17.376], [3.645, 1.18, 18.55], [7.252, 0.86, 17.796], [4.234, 4.679, 12.537], [9.851, 8.688, 16.723], [2.574, 8.208, 22.273], [4.94, 1.248, 16.956], [8.578, 8.303, 14.938], [5.237, 6.462, 21.163], [6.351, 4.712, 20.873], [7.822, 8.211, 22.265], [4.708, 8.075, 17.033], [6.261, 2.819, 17.134], [3.827, 1.212, 20.685], [10.028, 6.852, 14.796], [6.675, 6.462, 22.688], [3.868, 9.964, 22.642], [9.084, 8.143, 18.53], [3.826, 8.216, 20.686], [3.372, 8.169, 18.658], [7.824, 1.212, 22.262], [1.103, 1.211, 20.881], [10.49, 9.959, 21.166], [10.294, 6.551, 19.078], [9.311, 4.743, 18.557], [2.522, 3.009, 18.894], [5.237, 2.961, 21.164], [7.903, 3.28, 18.369], [2.625, 4.288, 16.69], [2.289, 1.252, 17.004], [1.101, 4.712, 20.886], [1.428, 6.459, 22.703], [3.87, 6.462, 22.639], [9.963, 9.997, 18.98], [6.676, 9.962, 22.691], [7.313, 9.744, 15.544], [2.262, 9.853, 18.622], [9.072, 4.718, 20.68], [3.824, 4.716, 20.683], [9.116, 6.461, 22.644], [10.378, 2.958, 19.053], [1.103, 8.206, 20.884], [5.978, 9.956, 16.973], [5.236, 9.963, 21.167], [6.294, 6.689, 17.456], [10.242, 1.332, 17.015], [6.353, 8.213, 20.874], [5.506, 5.505, 14.168], [7.906, 0.325, 12.634], [4.198, 7.084, 11.176], [5.0, 6.509, 19.085], [4.526, 9.667, 15.214], [10.35, 4.164, 11.761], [7.26, 4.29, 13.585], [9.325, 10.223, 13.859], [1.312, 6.013, 15.654], [9.658, 6.574, 12.799], [8.206, 0.834, 15.072], [5.06, 0.632, 13.996], [5.501, 3.258, 15.094], [2.206, 3.122, 11.846], [2.531, 1.068, 11.836]]}, "structure_after_r2SCAN": {"cell_angstrom": [10.5, 10.5, 28.0], "elements": "O O O O O Si Si O O O O O O O Si O O Si O O O Si Si Si Si O O Si O O O Si O Si O O O O O O O Si O O O Si O Si O O Si Si O O Si O Si O O Si Si O O O Si O Si O O Si O Si O O O O Hf Hf O Hf Hf O O O O O O O O Hf O O Hf Hf O Hf O Hf Hf O O O Hf O Hf Hf O Hf O Hf O O O O Hf O Hf Hf O Hf O Hf O Hf O O O O O O O O O O O O O O O Hf Hf Hf O O Th Li Li O O O O O Th Li Li Li O O Li", "tags": "000100001100000111100001011101001111100100100110101111101101001110011110211212212211111222212122211111211222112122121222111211122212112221212112111111111111111", "positions_angstrom": [[8.595, 2.858, 5.296], [7.49, 2.323, 7.607], [4.572, 2.184, 7.891], [5.605, 7.36, 12.438], [8.938, 7.068, 8.548], [7.246, 3.088, 6.198], [4.482, 1.883, 6.302], [7.182, 4.684, 6.48], [7.864, 2.944, 15.583], [5.683, 0.875, 9.972], [0.291, 10.341, 7.961], [3.583, 8.041, 5.845], [9.866, 8.601, 6.255], [5.073, 6.066, 6.409], [10.054, 2.414, 5.899], [1.232, 4.677, 13.96], [0.519, 7.748, 12.156], [4.453, 1.782, 9.442], [3.089, 0.853, 9.672], [5.875, 2.416, 5.618], [7.478, 7.368, 6.446], [3.532, 6.531, 6.449], [8.811, 2.454, 8.529], [6.883, 8.216, 11.991], [6.568, 6.095, 6.983], [9.021, 3.738, 9.461], [4.407, 9.183, 10.434], [3.569, 4.098, 11.328], [2.935, 6.519, 7.969], [1.869, 8.971, 10.236], [10.207, 0.818, 5.561], [3.209, 9.513, 6.432], [3.227, 5.281, 10.215], [0.64, 9.044, 11.315], [0.996, 10.447, 12.167], [0.369, 2.176, 13.31], [8.968, 1.143, 9.444], [2.65, 5.409, 5.635], [6.499, 6.269, 8.604], [4.374, 3.076, 10.373], [4.184, 0.282, 6.057], [2.167, 3.931, 6.176], [0.758, 5.394, 9.495], [8.343, 9.506, 8.074], [10.048, 2.59, 7.509], [7.778, 6.696, 9.597], [6.981, 1.836, 13.398], [9.527, 10.202, 8.971], [8.69, 5.844, 10.641], [0.786, 3.398, 5.473], [3.1, 9.704, 9.576], [0.333, 0.541, 13.564], [9.862, 9.421, 10.332], [4.255, 0.659, 12.253], [9.929, 4.818, 10.279], [2.064, 4.099, 7.81], [5.207, 10.429, 11.242], [1.178, 10.661, 14.856], [1.741, 9.798, 5.837], [0.918, 3.627, 12.801], [8.673, 8.107, 7.279], [3.147, 9.31, 8.035], [8.137, 8.008, 12.95], [6.956, 7.307, 15.408], [3.786, 8.743, 15.534], [3.262, 2.797, 5.771], [2.335, 5.307, 8.881], [7.168, 7.9, 10.432], [6.547, 9.826, 11.945], [7.017, 3.206, 14.199], [2.362, 8.825, 16.363], [0.245, 10.005, 6.371], [3.915, 3.386, 22.493], [5.104, 3.334, 18.808], [5.483, 5.244, 16.956], [1.474, 3.385, 22.554], [9.02, 1.816, 18.407], [2.623, 5.134, 22.128], [9.123, 8.634, 20.54], [1.001, 10.497, 16.857], [10.535, 6.884, 21.03], [9.164, 10.389, 22.49], [8.134, 6.609, 17.944], [2.602, 6.783, 18.188], [10.559, 4.958, 16.804], [4.911, 10.346, 18.817], [3.65, 7.338, 14.732], [9.163, 3.388, 22.492], [6.722, 3.386, 22.547], [2.622, 1.634, 22.127], [6.403, 1.637, 20.729], [7.201, 8.929, 17.933], [7.869, 5.136, 22.121], [3.782, 5.114, 18.3], [1.474, 10.382, 22.552], [10.536, 3.386, 21.024], [9.126, 1.642, 20.536], [1.3, 3.315, 17.224], [3.695, 1.574, 18.407], [7.302, 1.259, 17.686], [4.309, 4.858, 12.485], [9.885, 9.063, 16.604], [2.622, 8.633, 22.13], [4.989, 1.638, 16.834], [8.604, 8.606, 14.831], [5.285, 6.886, 21.02], [6.399, 5.137, 20.73], [7.87, 8.635, 22.122], [4.772, 8.453, 16.899], [6.326, 3.192, 16.993], [3.875, 1.637, 20.542], [10.007, 7.138, 14.77], [6.723, 6.887, 22.545], [3.916, 10.389, 22.499], [9.124, 8.541, 18.4], [3.874, 8.64, 20.543], [3.423, 8.563, 18.516], [7.872, 1.637, 22.119], [1.151, 1.635, 20.738], [10.538, 10.384, 21.023], [10.353, 6.967, 18.941], [9.392, 5.158, 18.414], [2.584, 3.416, 18.738], [5.285, 3.386, 21.021], [7.983, 3.697, 18.188], [2.699, 4.692, 16.533], [2.334, 1.631, 16.866], [1.149, 5.137, 20.742], [1.476, 6.884, 22.56], [3.918, 6.886, 22.496], [10.035, 10.411, 18.825], [6.724, 10.387, 22.548], [7.362, 10.088, 15.446], [2.317, 10.259, 18.52], [9.12, 5.142, 20.537], [3.872, 5.14, 20.54], [9.164, 6.885, 22.501], [10.449, 3.368, 18.908], [1.151, 8.63, 20.741], [6.034, 10.346, 16.86], [5.284, 10.387, 21.024], [6.359, 7.078, 17.341], [10.296, 1.73, 16.872], [6.401, 8.637, 20.731], [5.515, 5.791, 14.15], [7.927, 0.589, 12.502], [4.185, 7.21, 11.204], [5.053, 6.906, 18.944], [4.563, 10.058, 15.104], [10.365, 4.245, 11.722], [7.294, 4.632, 13.476], [9.332, 10.45, 13.738], [1.374, 6.375, 15.516], [9.66, 6.731, 12.82], [8.272, 1.153, 14.94], [5.14, 0.946, 13.876], [5.566, 3.548, 14.973], [2.264, 3.26, 11.872], [2.556, 1.199, 11.81]]}, "run_times": ["melt and quench of 2 cells with the learned potential PET-MAD, 64 runs (159 atoms): 2,558 to 6,768 s each on 4 vCPUs (AMD EPYC, Intel Xeon).", "r²SCAN relaxation, 128 runs (159 atoms): 116 to 1,027 s each on 16 vCPUs (AMD EPYC, Intel Xeon).", "HSE06 single point, 4 runs (159 atoms): 545 to 753 s each on 16 vCPUs (Intel Xeon)."]}